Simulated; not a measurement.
{"title": "On LiF(100), CH₃OH hands one OCH₃ to one Li atom, and leaves with one of the surface's halogen atoms", "sort": "barrier of a ligand exchange", "process": "A model of a step in thermal atomic layer etching. Materials and reagents are varied systematically, so this pair needn't be a known or workable etch.", "equation": "F* + CH₃OH → OCH₃* + HF", "notation": "A star marks what is bound to the surface. Each gas is the one written molecule, though some would condense or form dimers, as those of Al and Ga do strongly.", "surface": "LiF(100). The reacting atom is one of the top Li atoms, chosen for its low coordination. It starts with 5 F as neighbours, of which no F is terminal. Only paths that hand the ligand to that atom were searched.", "series": [{"series": "On fluorides and fluorinated surfaces, CH₃OH hands one OCH₃ to a metal atom, and leaves with one of the surface's halogen atoms", "what_changes": "the surface", "here": "LiF(100)"}, {"series": "On LiF(100), a reagent hands one OCH₃ to one Li atom, and leaves with one of the surface's halogen atoms", "what_changes": "the reagent", "here": "CH₃OH"}, {"series": "On LiF(100), HL hands one L to one Li atom, and leaves with one of the surface's halogen atoms", "what_changes": "the ligand L", "here": "OCH₃"}], "method": {"slab": "The slab was cut from the crystal, at r²SCAN+rVV10's lattice, as a stoichiometric and nonpolar one whose ending the learned potential PET-MAD chose. Both its sides were relaxed in r²SCAN+rVV10 before its lowest atoms were held. For this record DFT relaxed all but the 60 held atoms of the slab's 150 (Li₇₅F₇₅), in a periodic cell of 11.58 by 11.58 Å at 118° (1.18 nm²) that is 25 Å high.", "dft": "Plane-wave PAW DFT, with a cutoff of 570 eV (around which the plane waves fade out), the Γ point alone, Gaussian smearing of 0.02 eV and a dipole correction. Each gas is one molecule in a box, at the same cutoff. Structures were converged on r²SCAN+rVV10's own forces, to 0.03 eV/Å unless a doubt says otherwise, by our optimiser, in which a learned potential only chooses the next point. Each energy is then a single point with a search for lower electronic states, magnetic ones included. The values in HSE06-D3(BJ), rev-vdW-DF2, RPBE and ωB97M-V are such single points on r²SCAN+rVV10's structures, and not those methods' own minima or saddles. RPBE has no dispersion term, so can put a state that dispersion binds, as it does a large adsorbed molecule, far too high.", "search": "Paths were searched with the potential PET-MAD (PET-MAD-S 1.6, learned from r²SCAN without spin), with D3(BJ) added. From 16 choices of reacting atoms it relaxed 201 poses with the bonds half made, tried to climb from 26 of them to saddles, and drove the bonds from 20 other starts, and found 23 paths, repeats included. The choices were of these sorts: H goes to a bridging F of the same Li atom; H goes to a bridging F that isn't bonded to that Li atom. 3 of the lowest paths were then tried in the DFT run that gave the path that was first chosen. Those counts are of one of this case's two tries. Each saddle has a negative curvature in DFT, and was followed down on both sides. A lower path, or another reaction altogether, may exist. Any barrier between the gas and the path's start wasn't searched for in DFT. Where a path's products lie above its saddle, it was ranked mostly by their energy in the potential. The potential also searched for deeper bound states, from about 30 starts in which the ligand had already passed. By the potential, none was deep enough for its rise to the products to exceed the path's largest.", "zero_point_terms": "They are harmonic, from the vibrations of 16 atoms at and around the reacting bonds, with all the others held.", "warnings": "The optimiser's points go through the program's interface for dynamics, which can warn of a trajectory's energy whenever the search jumps to an unrelated structure. A real change of electronic state at a given structure shows against its single point, and is then listed as a doubt."}, "known_errors": ["This sort missed our check against the temperatures at which chlorosilanes begin to exchange Cl for F on fluoride powders, which tests only an order. Over 14 cases, the path's highest point over the free reagent in r²SCAN+rVV10 put 16 of 22 like pairs (73%) in the measured order, where the mark was 75% and chance gives 50%. No other reagent or sort of surface was tested. Si(CH₃)₄, which doesn't react, lay above SiCl₄ on 5 of the 5 fluorides that have both values, where the mark was 5 of 6. No single step's measured barrier was found.", "A search with twice the effort and another seed led DFT to a highest saddle or a product over 0.1 eV lower in 8 of 28 repeated cases (by up to 1.19 eV), and to another sort of outcome in 3. On bare oxides alone, it found a lower one in 4 of 7. A finer k-mesh changed 14 cases' energies by 0.003 eV on average (0.4% of their mean size), and by at most 0.01.", "Molecules and crystals passed our check of the changes between like cases, against measured or tabulated enthalpies, which include the vibrations that these energies lack. r²SCAN+rVV10's mean errors, with their shares of the enthalpies' mean size, were 0.17 eV (5%) for 19 sublimations of halides, 0.10 eV (9%) for 13 gaseous dimers and adducts, 0.31 eV (33%) for 9 gas reactions that each exchange two to four F for Cl (half of it from InF₃ alone) and 0.33 eV (35%) for 4 reactions that form gaseous acetylacetonates. In the first two groups its values mostly lie above the enthalpies. On r²SCAN+rVV10's structures the four shares were 4, 8, 50 and 52% in HSE06-D3(BJ); 11, 10, 39 and 46% in rev-vdW-DF2; 43, 42, 41 and 53% in RPBE; 4, 5, 35 and 24% in ωB97M-V.", "Energies are electronic ones, extrapolated to no smearing, with no zero-point, thermal or entropy terms and no spin–orbit coupling. They hold for this slab and coverage, and the slab's size wasn't varied for this case."], "doubts": ["Some of these results are doubtful; see the notes after them."], "reacting_bonds": {"site_and_mechanism": "H goes to a bridging F of the same Li atom", "bonds_to_form": ["O152–Li52", "H151–F129"], "bonds_to_break": ["H151–O152"], "bonds_free_to_break_or_stay": ["F129–Li52"]}, "outcome": "Two saddles were found on the path. The step's largest rise is from the path's start to the products apart. ", "values": [{"quantity": "barrier", "definition": "The energy of saddle 2 less that of the path's start. It's the path's largest rise from a minimum to a later saddle.", "eV": {"r²SCAN+rVV10": 1.34, "HSE06-D3(BJ)": 1.31, "rev-vdW-DF2": 1.33, "RPBE": 1.41, "ωB97M-V": 1.35}, "agreement": "The slab's 4 methods with dispersion span 0.04 eV, or 3% of r²SCAN+rVV10's value.", "zero_point_term_to_add_eV": {"r²SCAN+rVV10": -0.1}}, {"quantity": "saddle's energy from the gas", "definition": "The energy of saddle 2 less that of the reactants apart. It's negative where the saddle lies below the gas's level.", "eV": {"r²SCAN+rVV10": 0.9, "HSE06-D3(BJ)": 0.85, "rev-vdW-DF2": 0.98, "RPBE": 1.39, "ωB97M-V": 0.95}, "agreement": "The slab's 4 methods with dispersion agree on the sign, and span 0.13 eV, or 14% of r²SCAN+rVV10's value. RPBE, without dispersion, has the same sign as r²SCAN+rVV10.", "zero_point_term_to_add_eV": {"r²SCAN+rVV10": -0.04}}, {"quantity": "reverse barrier", "definition": "The energy of saddle 1 less that of intermediate 1. It's the largest such rise on the way back from the path's end. Each method takes its own largest such value, among the sound states that it calculated, so in HSE06-D3(BJ), rev-vdW-DF2, RPBE and ωB97M-V it's from the path's end to saddle 2.", "eV": {"r²SCAN+rVV10": 0.08, "HSE06-D3(BJ)": 0.07, "rev-vdW-DF2": 0.06, "RPBE": 0.05, "ωB97M-V": 0.06}, "agreement": "The slab's 4 methods with dispersion span 0.02 eV.", "zero_point_term_to_add_eV": {"r²SCAN+rVV10": 0.03}}, {"quantity": "largest rise", "definition": "Each method's own largest rise from one state to a later one, between the reactants and the products, among the states that it calculated. In r²SCAN+rVV10 it's from the path's start to the products apart.", "eV": {"r²SCAN+rVV10": 1.46, "HSE06-D3(BJ)": 1.35, "rev-vdW-DF2": 1.37, "RPBE": 1.41, "ωB97M-V": 1.4}, "agreement": "The slab's 4 methods with dispersion span 0.11 eV, or 8% of r²SCAN+rVV10's value.", "zero_point_term_to_add_eV": {"r²SCAN+rVV10": -0.14}}, {"quantity": "adsorption energy", "definition": "The energy of the path's start less that of the reactants apart. It's negative where the gas binds, before it reacts. Only places near the reacting sites were searched.", "eV": {"r²SCAN+rVV10": -0.44, "HSE06-D3(BJ)": -0.46, "rev-vdW-DF2": -0.35, "RPBE": -0.02, "ωB97M-V": -0.4}, "agreement": "The slab's 4 methods with dispersion agree on the sign, and span 0.11 eV, or 25% of r²SCAN+rVV10's value.", "zero_point_term_to_add_eV": {"r²SCAN+rVV10": 0.06}}, {"quantity": "reaction energy", "definition": "The energy of the products apart less that of the reactants apart. It's negative where the step releases energy. The surface after was relaxed from this path's end, and may not be in its lowest form.", "eV": {"r²SCAN+rVV10": 1.02, "HSE06-D3(BJ)": 0.89, "rev-vdW-DF2": 1.02, "RPBE": 1.27, "ωB97M-V": 1.0}, "agreement": "The slab's 4 methods with dispersion agree on the sign, and span 0.13 eV, or 13% of r²SCAN+rVV10's value. RPBE, without dispersion, has the same sign as r²SCAN+rVV10.", "zero_point_term_to_add_eV": {"r²SCAN+rVV10": -0.08}}, {"quantity": "reaction energy before anything leaves", "definition": "The energy of the path's end less that of the reactants apart.", "eV": {"r²SCAN+rVV10": 0.84, "HSE06-D3(BJ)": 0.79, "rev-vdW-DF2": 0.92, "RPBE": 1.34, "ωB97M-V": 0.89}, "agreement": "The slab's 4 methods with dispersion agree on the sign, and span 0.13 eV, or 15% of r²SCAN+rVV10's value. RPBE, without dispersion, has the same sign as r²SCAN+rVV10.", "zero_point_term_to_add_eV": {"r²SCAN+rVV10": -0.03}}, {"quantity": "desorption energy of what leaves", "definition": "The energy of the products apart less that of the path's end. It includes the surface's relaxation afterwards, and no barrier to it was searched for.", "eV": {"r²SCAN+rVV10": 0.18, "HSE06-D3(BJ)": 0.1, "rev-vdW-DF2": 0.1, "RPBE": -0.08, "ωB97M-V": 0.11}, "agreement": "The slab's 4 methods with dispersion agree on the sign, and span 0.08 eV, or 44% of r²SCAN+rVV10's value. RPBE, without dispersion, has the opposite sign to r²SCAN+rVV10.", "zero_point_term_to_add_eV": {"r²SCAN+rVV10": -0.05}}], "rate_constants": {"about": "log₁₀ of rates in s⁻¹ over one saddle at one site, by harmonic transition-state theory. Each takes its method's energies, and r²SCAN+rVV10's quantum vibrations of the atoms that the zero-point terms cover, with those under 50 cm⁻¹ raised to that. The spread is that of the methods with dispersion. It isn't the whole error, since tunnelling, other paths, anharmonic motion and the other atoms' entropy are left out. None is given where a barrier is too low for the theory, or from a molecule that the method binds by under 3kT. They haven't been checked against measurements, and aren't rates of growth or etching.", "tables": [{"of": "From the gas over saddle 2. It's for a free site and an ideal gas at 1 Torr, and holds while adsorbed molecules mostly desorb again. None is given where they would mostly fill the site. The products lie above this saddle, so the whole step can be far slower.", "rates": [{"celsius": 150, "log10_per_second": {"r²SCAN+rVV10": -8.3, "HSE06-D3(BJ)": -7.8, "rev-vdW-DF2": -9.3, "RPBE": -14.2, "ωB97M-V": -9.0}, "spread_in_decades": 1.5}, {"celsius": 250, "log10_per_second": {"r²SCAN+rVV10": -6.2, "HSE06-D3(BJ)": -5.8, "rev-vdW-DF2": -7.0, "RPBE": -11.0, "ωB97M-V": -6.8}, "spread_in_decades": 1.2}, {"celsius": 350, "log10_per_second": {"r²SCAN+rVV10": -4.8, "HSE06-D3(BJ)": -4.4, "rev-vdW-DF2": -5.4, "RPBE": -8.7, "ωB97M-V": -5.2}, "spread_in_decades": 1.0}]}, {"of": "From the path's start over saddle 2. The molecule can desorb instead, so this doesn't rank gases by how readily they react. The products lie above this saddle, so the whole step can be far slower.", "rates": [{"celsius": 150, "log10_per_second": {"r²SCAN+rVV10": -2.0, "HSE06-D3(BJ)": -1.7, "rev-vdW-DF2": -2.0, "RPBE": null, "ωB97M-V": -2.2}, "spread_in_decades": 0.5}, {"celsius": 250, "log10_per_second": {"r²SCAN+rVV10": 0.9, "HSE06-D3(BJ)": 1.2, "rev-vdW-DF2": 0.9, "RPBE": null, "ωB97M-V": 0.8}, "spread_in_decades": 0.4}, {"celsius": 350, "log10_per_second": {"r²SCAN+rVV10": 2.9, "HSE06-D3(BJ)": 3.1, "rev-vdW-DF2": 2.9, "RPBE": null, "ωB97M-V": 2.8}, "spread_in_decades": 0.3}]}, {"of": "Backwards from intermediate 1 over saddle 1. The molecule can desorb instead, so this doesn't rank gases by how readily they react. In HSE06-D3(BJ) and rev-vdW-DF2 another of the path's rises is larger, so there the step can be slower than this.", "rates": [{"celsius": 150, "log10_per_second": {"r²SCAN+rVV10": 11.2, "HSE06-D3(BJ)": 11.7, "rev-vdW-DF2": 11.9, "RPBE": null, "ωB97M-V": 11.6}, "spread_in_decades": 0.7}, {"celsius": 250, "log10_per_second": {"r²SCAN+rVV10": 11.4, "HSE06-D3(BJ)": 11.9, "rev-vdW-DF2": 12.0, "RPBE": null, "ωB97M-V": 11.8}, "spread_in_decades": 0.6}, {"celsius": 350, "log10_per_second": {"r²SCAN+rVV10": 11.6, "HSE06-D3(BJ)": 12.0, "rev-vdW-DF2": 12.1, "RPBE": null, "ωB97M-V": 11.9}, "spread_in_decades": 0.5}]}]}, "notes": ["The potential also found a route to the products apart with no saddle, whose top it puts at +0.8 eV, so the gas may be able to leave without crossing this one."], "states": {"about": "All of these are r²SCAN+rVV10's, unless a key names another method. An atom's number is its place in the cell, and a bonded neighbour is any atom within about 1.3 times the sum of the covalent radii, which at a saddle can be a mere contact. Energies count from the surface before the step, with any arriving gas far away. An imaginary wavenumber is from DFT's curvature along a direction that the optimiser's model gave, so its size is a lower limit. Stiff vibrations are the harmonic ones above 1300 cm⁻¹, of the atoms around the reacting bonds alone. A slab's gap and edges are those of the whole thin slab at its k-points, surface states and underside included, so they aren't the material's own. Where a molecule has no bound empty level, its LUMO is a state of its box. The dipole is the whole cell's, and is positive where its positive end is on top.", "in_order": [{"state": "the surface before the step", "is": "a minimum", "lengths_Å": {"F129–Li52": 1.99}, "bonded_neighbours_Å": {"Li52": "F110 1.95, F129 1.99, F124 1.99, F122 1.99, F123 1.99", "F129": "Li52 1.99, Li62 1.99, Li61 1.99, Li58 1.99, Li60 2.00"}, "bader_charges_e": {"Li52": 0.92, "F129": -0.91}, "gap_eV": {"r²SCAN+rVV10": 7.77, "HSE06-D3(BJ)": 8.75}, "band_edges_from_the_vacuum_eV": {"r²SCAN+rVV10": {"highest_filled": -8.18, "lowest_empty": -0.41}, "HSE06-D3(BJ)": {"highest_filled": -9.27, "lowest_empty": -0.53}}, "dipole_e_Å": -0.02}, {"state": "the arriving gas", "is": "a molecule of CH₄O", "lengths_Å": {"H151–O152": 0.96}, "stiff_vibrations_per_cm": [1375, 1474, 1495, 1508, 2987, 3037, 3116, 3833], "bonded_neighbours_Å": {"H151": "O152 0.96", "O152": "H151 0.96, C153 1.42"}, "bader_charges_e": {"H151": 0.56, "O152": -1.11}, "homo_lumo_gap_eV": {"r²SCAN+rVV10": 6.43, "HSE06-D3(BJ)": 7.07}}, {"state": "the path's start", "is": "a minimum", "energy_eV": -0.44, "lengths_Å": {"O152–Li52": 2.09, "H151–F129": 1.9, "H151–O152": 0.97, "F129–Li52": 2.13}, "stiff_vibrations_per_cm": [1397, 1470, 1495, 1504, 3004, 3055, 3109, 3673], "bonded_neighbours_Å": {"Li52": "F124 1.93, F123 2.00, F122 2.03, F110 2.11, F129 2.13, O152 2.09", "F129": "Li61 1.96, Li58 2.01, Li62 2.02, Li60 2.05, Li52 2.13", "H151": "O152 0.97", "O152": "H151 0.97, C153 1.42, Li52 2.09"}, "bader_charges_e": {"Li52": 0.91, "F129": -0.9, "H151": 0.59, "O152": -1.17, "sum over the atoms from the gas": -0.01}, "gap_eV": {"r²SCAN+rVV10": 6.43, "HSE06-D3(BJ)": 7.21}, "dipole_e_Å": 0.08}, {"state": "saddle 1", "is": "a saddle", "energy_eV": 0.7, "lengths_Å": {"O152–Li52": 2.01, "H151–F129": 1.25, "H151–O152": 1.08, "F129–Li52": 3.47}, "angles_deg": {"H151–O152–Li52": 108, "F129–Li52–O152": 40, "O152–H151–F129": 174, "Li52–F129–H151": 36}, "imaginary_wavenumber_per_cm": 70, "stiff_vibrations_per_cm": [1465, 1493, 1502, 1609, 1953, 2992, 3036, 3078], "bonded_neighbours_Å": {"Li52": "F124 1.90, F110 2.02, F122 2.04, F123 2.05, O152 2.01", "F129": "H151 1.25, Li58 1.79", "H151": "O152 1.08, F129 1.25", "O152": "H151 1.08, C153 1.43, Li62 1.98, Li52 2.01"}, "bader_charges_e": {"Li52": 0.91, "F129": -0.84, "H151": 0.67, "O152": -1.29}, "gap_eV": {"r²SCAN+rVV10": 6.14, "HSE06-D3(BJ)": 6.96}, "dipole_e_Å": -0.28, "other_bonds_since_the_reactants": "Li62–O152 formed, and Li58–F112, Li60–F129, Li61–F129 and Li62–F129 parted"}, {"state": "intermediate 1", "is": "a minimum", "energy_eV": 0.62, "lengths_Å": {"O152–Li52": 2.22, "H151–F129": 1.1, "H151–O152": 1.23, "F129–Li52": 3.33}, "stiff_vibrations_per_cm": [1489, 1497, 1540, 1719, 2984, 3034, 3060], "bonded_neighbours_Å": {"Li52": "F124 1.95, F123 2.01, F122 2.01, F110 2.02, O152 2.22", "F129": "H151 1.10, Li58 1.84", "H151": "F129 1.10, O152 1.23, Li58 1.98", "O152": "H151 1.23, C153 1.43, Li62 2.04, Li52 2.22, Li61 2.23"}, "bader_charges_e": {"Li52": 0.92, "F129": -0.81, "H151": 0.67, "O152": -1.29}, "gap_eV": {"r²SCAN+rVV10": 6.03, "HSE06-D3(BJ)": 6.81}, "dipole_e_Å": -0.3, "other_bonds_since_the_reactants": "Li58–H151, Li61–O152, Li62–O152, Li62–C153 and Li62–H156 formed, and Li60–F129, Li61–F129 and Li62–F129 parted"}, {"state": "saddle 2", "is": "a saddle", "energy_eV": 0.9, "lengths_Å": {"O152–Li52": 2.07, "H151–F129": 0.93, "H151–O152": 2.1, "F129–Li52": 3.76}, "angles_deg": {"H151–O152–Li52": 102, "F129–Li52–O152": 49, "O152–H151–F129": 138, "Li52–F129–H151": 50}, "imaginary_wavenumber_per_cm": 278, "stiff_vibrations_per_cm": [1490, 1496, 1546, 2876, 2905, 2920, 3859], "bonded_neighbours_Å": {"Li52": "F110 1.96, F124 1.98, F122 2.00, F123 2.02, O152 2.07", "F129": "H151 0.93, Li58 2.11", "H151": "F129 0.93", "O152": "C153 1.41, Li62 2.06, Li61 2.07, Li52 2.07, Li58 2.20"}, "bader_charges_e": {"Li52": 0.91, "F129": -0.76, "H151": 0.73, "O152": -1.33}, "gap_eV": {"r²SCAN+rVV10": 5.84, "HSE06-D3(BJ)": 6.58}, "dipole_e_Å": -0.07, "other_bonds_since_the_reactants": "Li58–O152, Li61–O152, Li62–O152, Li62–C153 and Li62–H156 formed, and Li60–F129, Li61–F129 and Li62–F129 parted"}, {"state": "the path's end", "is": "a minimum", "energy_eV": 0.84, "lengths_Å": {"O152–Li52": 2.05, "H151–F129": 0.93, "H151–O152": 2.72, "F129–Li52": 3.91}, "stiff_vibrations_per_cm": [1489, 1503, 1532, 2830, 2862, 2896, 3905], "bonded_neighbours_Å": {"Li52": "F110 1.93, F124 1.97, F122 2.00, F123 2.02, O152 2.05", "F129": "H151 0.93, Li58 2.16", "H151": "F129 0.93", "O152": "C153 1.39, Li62 2.04, Li61 2.05, Li52 2.05, Li58 2.11, Li60 2.45"}, "bader_charges_e": {"Li52": 0.91, "F129": -0.75, "H151": 0.72, "O152": -1.34}, "gap_eV": {"r²SCAN+rVV10": 5.66, "HSE06-D3(BJ)": 6.37}, "dipole_e_Å": 0.11, "other_bonds_since_the_reactants": "Li58–O152, Li60–O152, Li61–O152, Li62–O152, Li62–C153 and Li62–H156 formed, and Li60–F129, Li61–F129 and Li62–F129 parted"}, {"state": "the surface after the step", "is": "a minimum", "lengths_Å": {"O152–Li52": 2.03}, "stiff_vibrations_per_cm": [1477, 1507, 1511, 2893, 2920, 2924], "bonded_neighbours_Å": {"Li52": "F110 1.93, F124 1.97, F123 2.01, F122 2.01, O152 2.03, C153 2.63", "O152": "C153 1.41, Li62 2.03, Li52 2.03, Li61 2.03, Li58 2.03, Li60 2.22"}, "bader_charges_e": {"Li52": 0.91, "O152": -1.36}, "gap_eV": {"r²SCAN+rVV10": 5.71, "HSE06-D3(BJ)": 6.44}, "band_edges_from_the_vacuum_eV": {"r²SCAN+rVV10": {"highest_filled": -6.13, "lowest_empty": -0.42}, "HSE06-D3(BJ)": {"highest_filled": -6.99, "lowest_empty": -0.56}}, "dipole_e_Å": 0.01, "other_bonds_since_the_reactants": "Li52–C153, Li58–O152, Li60–O152, Li61–O152, Li61–C153, Li62–O152 and Li62–C153 formed"}, {"state": "the leaving gas", "is": "a molecule of HF", "lengths_Å": {"H151–F129": 0.92}, "stiff_vibrations_per_cm": [4092], "bonded_neighbours_Å": {"F129": "H151 0.92", "H151": "F129 0.92"}, "bader_charges_e": {"F129": -0.72, "H151": 0.72}, "homo_lumo_gap_eV": {"r²SCAN+rVV10": 9.74, "HSE06-D3(BJ)": 10.74}}]}, "structures": {"about": "Positions in Å of the reacting groups and the atoms that hold them, with the vacuum along +z. The minima and saddles are r²SCAN+rVV10's. The slab is periodic in its plane, so two bonded atoms may be printed a cell apart.", "the path's start": "Li52 5.86 5.73 14.11; Li58 5.12 8.54 13.90; Li60 4.10 6.80 12.00; Li61 2.36 7.85 13.92; Li62 3.06 5.09 13.92; F110 5.79 5.80 12.00; F122 6.82 7.52 13.98; F123 4.76 4.07 13.96; F124 7.53 4.76 13.99; F129 4.04 6.85 14.05; H151 4.71 6.48 15.79; O152 5.45 5.96 16.14; C153 6.22 6.76 17.03; H154 7.06 6.16 17.36; H155 6.60 7.65 16.52; H156 5.64 7.06 17.90", "saddle 1": "Li52 5.86 5.68 14.06; Li58 5.18 8.78 14.35; Li60 4.10 6.83 11.83; Li61 2.28 7.99 14.09; Li62 3.05 4.99 14.02; F110 5.75 5.81 12.05; F122 6.78 7.50 14.02; F123 4.81 3.91 13.89; F124 7.51 4.76 14.00; F129 4.35 8.24 15.84; H151 4.29 7.02 15.56; O152 4.25 6.00 15.22; C153 4.26 5.18 16.40; H154 5.23 4.70 16.53; H155 4.05 5.80 17.27; H156 3.50 4.40 16.33", "saddle 2": "Li52 5.80 5.80 13.97; Li58 5.17 8.60 14.07; Li60 4.09 6.82 11.90; Li61 2.39 7.84 13.97; Li62 3.05 5.08 13.89; F110 5.76 5.81 12.01; F122 6.84 7.50 13.98; F123 4.77 4.05 13.97; F124 7.49 4.77 13.99; F129 5.24 8.79 16.17; H151 4.73 8.02 16.08; O152 4.05 6.76 14.54; C153 3.80 6.25 15.83; H154 4.72 5.98 16.38; H155 3.24 6.96 16.47; H156 3.18 5.33 15.86", "the path's end": "Li52 5.81 5.79 13.93; Li58 5.15 8.57 14.09; Li60 4.09 6.82 11.94; Li61 2.38 7.85 13.93; Li62 3.05 5.09 13.89; F110 5.77 5.80 12.00; F122 6.85 7.50 13.99; F123 4.78 4.06 13.98; F124 7.49 4.77 13.99; F129 5.36 8.95 16.21; H151 4.87 8.23 16.54; O152 4.07 6.78 14.38; C153 3.90 6.47 15.73; H154 4.85 6.31 16.27; H155 3.32 7.25 16.29; H156 3.32 5.55 15.92"}, "notes_on_the_results": {"doubts": ["Another proposed path, which might be lower, came to nothing in DFT. The path has a hump, at which no saddle was found."]}, "run_times": ["search for a molecule's low forms with the learned potential OrbMol-v2, 2 runs (2 to 6 atoms): 9 to 16 s each on 8 vCPUs (AMD EPYC, Intel Xeon).", "search for the step's paths with the learned potential PET-MAD and D3(BJ), 2 runs (156 atoms): 5,501 to 5,677 s each on 16 vCPUs (AMD EPYC, Intel Xeon).", "r²SCAN+rVV10 relaxation, with the learned potential PET-MAD choosing the steps, 14 runs (150 to 156 atoms): 24 to 120 s each on 16 vCPUs (AMD EPYC, AMD EPYC 9755, Intel Xeon, Intel Xeon 6975P-C, Intel Xeon Platinum 8488C).", "r²SCAN+rVV10 single point, with a search for lower electronic states, 25 runs (150 to 156 atoms): 33 to 142 s each on 16 vCPUs (AMD EPYC, AMD EPYC 9755, Intel Xeon, Intel Xeon 6975P-C, Intel Xeon Platinum 8259CL, Intel Xeon Platinum 8488C).", "r²SCAN+rVV10 relaxation of a molecule in the DFT code, with the learned potential PET-MAD choosing the steps, 4 runs (2 to 6 atoms): 11 to 22 s each on 8 vCPUs (AMD EPYC, AMD EPYC 9755).", "r²SCAN+rVV10 single point of a molecule in the DFT code, with a search for lower electronic states, 6 runs (2 to 6 atoms): 14 to 41 s each on 8 vCPUs (AMD EPYC, AMD EPYC 9755).", "r²SCAN+rVV10 search for saddles and their ends in the DFT code, with the learned potential PET-MAD choosing the steps, 2 runs (156 atoms): 5,688 to 10,844 s each on 16 vCPUs (AMD EPYC, Intel Xeon 6975P-C).", "rev-vdW-DF2 single point of a molecule in the DFT code, with a search for lower electronic states, 5 runs (2 to 6 atoms): 12 to 20 s each on 8 vCPUs (AMD EPYC, AMD EPYC 9755).", "RPBE single point of a molecule in the DFT code, with a search for lower electronic states, 5 runs (2 to 6 atoms): 8 to 15 s each on 8 vCPUs (AMD EPYC, AMD EPYC 9755).", "HSE06-D3(BJ) single point of a molecule in the DFT code, with a search for lower electronic states, 5 runs (2 to 6 atoms): 13 to 24 s each on 8 vCPUs (AMD EPYC, AMD EPYC 9755).", "ωB97M-V single point of a molecule in the DFT code, with a search for lower electronic states, 5 runs (2 to 6 atoms): 36 to 80 s each on 8 vCPUs (AMD EPYC, AMD EPYC 9755).", "rev-vdW-DF2 single point, with a search for lower electronic states, 6 runs (150 to 156 atoms): 28 to 90 s each on 16 vCPUs (AMD EPYC, AMD EPYC 9755, Intel Xeon 6975P-C, Intel Xeon Platinum 8488C).", "RPBE single point, with a search for lower electronic states, 6 runs (150 to 156 atoms): 17 to 112 s each on 16 vCPUs (AMD EPYC, AMD EPYC 9755, Intel Xeon, Intel Xeon 6975P-C).", "HSE06-D3(BJ) single point, with a search for lower electronic states, 5 runs (150 to 156 atoms): 13 to 36 s each on one H100.", "ωB97M-V single point, with a search for lower electronic states, 5 runs (150 to 156 atoms): 19 to 32 s each on one H100.", "rev-vdW-DF2 single points on 5 structures in the DFT code, with a search for lower electronic states, 2 runs (156 atoms): 321 to 344 s each on 16 vCPUs (AMD EPYC 9755).", "RPBE single points on 5 structures in the DFT code, with a search for lower electronic states, 2 runs (156 atoms): 169 to 175 s each on 16 vCPUs (Intel Xeon 6975P-C).", "HSE06-D3(BJ) single points on 5 structures in the DFT code, with a search for lower electronic states, 2 runs (156 atoms): 69 to 74 s each on one H100.", "ωB97M-V single points on 5 structures in the DFT code, with a search for lower electronic states, 2 runs (156 atoms): 117 to 125 s each on one H100.", "r²SCAN+rVV10 force constants by finite differences in the DFT code, 16 runs (150 to 156 atoms): 206 to 1,642 s each on 16 vCPUs (AMD EPYC, AMD EPYC 9755, Intel Xeon 6975P-C, Intel Xeon Platinum 8259CL, Intel Xeon Platinum 8488C).", "r²SCAN+rVV10 force constants by finite differences in the DFT code, 4 runs (2 to 6 atoms): 29 to 125 s each on 8 vCPUs (AMD EPYC, AMD EPYC 9755).", "search for the lowest product with the learned potential PET-MAD and D3(BJ) (156 atoms): 345 s on 16 vCPUs (AMD EPYC).", "search for bound states with the learned potential PET-MAD and D3(BJ), 2 runs (156 atoms): 211 to 292 s each on 16 vCPUs (Intel Xeon).", "r²SCAN+rVV10 search for a saddle and its ends in the DFT code, with the learned potential PET-MAD choosing the steps, 2 runs (156 atoms): 339 to 847 s each on 16 vCPUs (AMD EPYC, Intel Xeon).", "HSE06-D3(BJ) single point, with a search for lower electronic states (150 atoms): 21 s on one H200.", "ωB97M-V single point, with a search for lower electronic states (150 atoms): 25 s on one H200.", "search for low forms with the learned potential PET-MAD and D3(BJ) (154 atoms): 1,523 s on 16 vCPUs (AMD EPYC).", "r²SCAN+rVV10 relaxation of a molecule in the DFT code, with the learned potential OrbMol-v2 choosing the steps, 2 runs (2 to 6 atoms): 12 to 14 s each on 16 vCPUs (AMD EPYC)."]}